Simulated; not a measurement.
{"formula": "K4Ac3NpS8", "space_group": "R-3m", "property": "band gap", "method": {"name": "HSE06, without phonons or spin–orbit coupling", "program": "dft", "known_error": "We have no test on such magnets, and in our tests on four magnetic dioxides of actinides HSE06 missed the measured gap by 0.3 eV on average."}, "notes": ["Whether the gap is direct is left open, since the calculated cell is nearly 4 copies of a smaller one, whose bands it folds together.", "Spin–orbit coupling, which is left out, splits a partly filled f shell, and may change this gap markedly.", "The remaining notes are on the crystal's structure and ground state.", "A partly filled 5f shell has several states in r²SCAN, and a calculation can end in one that is up to 0.1 eV per atom above the lowest, with another gap and another ranking of the magnetic orders.", "The ground state's moments on neptunium are the spins alone, without the orbital moments that spin–orbit coupling brings. The real moments on neptunium, and their order, may be quite different, or they may vanish.", "r²SCAN puts the filled 5f levels of neptunium too high and the empty ones too low, so the real gap may be much wider than r²SCAN's.", "r²SCAN+rVV10 can choose the wrong magnetic order, or give one to a crystal that really has none."], "caution": "The crystal's structure or ground state is in some doubt; see the notes after the results.", "values": {"band_gap_eV": 2.26, "gap_type": null, "least_direct_gap_eV": null, "band_gap_with_spin_orbit_eV": null}, "structure": {"cell": {"a": 8.698, "c": 21.83}, "sites": [["K", "3a", 0, 0, 0], ["K", "9e", 0.5, 0, 0], ["Ac", "9d", 0.5, 0, 0.5], ["Np", "3b", 0, 0, 0.5], ["S", "6c", 0, 0, 0.2403], ["S", "18h", 0.1608, 0.8392, 0.5712]], "relaxed_in": "r²SCAN+rVV10", "starting_structure": "a calculated one from the Alexandria database"}, "ground_state": {"method": "r²SCAN+rVV10", "program": "dft", "energy_above_hull_meV_per_atom": 8, "band_gap_eV": 1.29, "band_gap_with_spin_orbit_eV": 1.03, "magnetic_order": "ferromagnetic", "kind_of_order_is_decided_in_this_method": false}, "notes_on_the_results": {"notes": ["HSE06 with spin–orbit coupling isn't set up here for magnets. The change that the coupling makes in r²SCAN+rVV10 would leave a gap of 2.00 eV, but what it does to this partly filled shell there needn't hold in HSE06.", "The remaining notes are on the crystal's structure and ground state.", "The magnetic order is undecided, since the lowest states are too close to rank with confidence.", "The gap depends on the order: in r²SCAN+rVV10 and on the same k-points, another state, with opposed spins and no net moment, has a gap that is 0.08 eV wider.", "A run with spin–orbit coupling can settle in several states, so it was started both afresh and from the saved density of a run without the coupling. The start from the density gives the values with the coupling, since it ended 70 meV per Np atom below the fresh start, which had a gap of 0.98 eV. These starts can't rule out a still lower state. Each run that read the density was on the DFT code, and its time includes a repeat of the run that saved it."]}, "run_times": {"this_property": ["HSE06 single point with band energies, 2 runs (16 atoms, 16 k-points, bands at 2 k-points, spin-polarised): 4.2 to 5.7 min each on 32 vCPUs (Intel Xeon).", "PBEsol+U single point, 2 runs (16 atoms, 9 k-points, spin-polarised): 18 s to 2.6 min each on 4 vCPUs (Intel Xeon).", "PBEsol+U search for the lowest filling of the orbitals (16 atoms, 9 k-points, spin-polarised, light settings): 22 s on 4 vCPUs (Intel Xeon).", "Together these used 5.5 vCPU-hours."]}}